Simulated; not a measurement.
{"formula": "Ba2CuSb3", "space_group": "Fmmm", "property": "optical response and colour of a metal", "method": {"name": "r²SCAN+rVV10", "program": "dft", "known_error": "In our tests on 21 metals, its reflectance near 633 nm missed the measured one by 4 percentage points in the median, but by 19 to 28 in copper, TiN and AuAl₂, and in an earlier test by 38 in VN."}, "notes": ["The spectrum is that of independent particles, without local fields or spin–orbit coupling. The free electrons' damping isn't calculated, but taken as 0.1 eV. The transitions between bands are smeared by 0.1 eV, and their lifetimes, which would smooth peaks and dips, are left out.", "A reflectance is a flat surface's at normal incidence, and the colour is that of its mirror reflection in daylight. They and ε are means over polarisations. The film is free-standing and has that mean ε, and the sunlight is AM1.5G. The sphere is far smaller than the wavelength, and a value for a range is a mean over photon energy.", "The lowest plasmon is taken as the first energy at which ε₁ rises through zero with an ε₂ under 2, or under 5 if that zero is sharp. The strongest peak of energy loss can lie far higher. Over 8 eV ε₁ often grazes zero, so the plasmon can be many eV wide, and another zero could have counted. Its energy hasn't been tested against measurement."], "values": {"unscreened_plasma_energy_of_free_electrons_eV": 2.44, "least_unscreened_plasma_energy_over_polarisations_eV": 1.15, "polarisation_of_plasmon_and_onset": "along b", "lowest_plasmon_eV": 10.8, "interband_onset_eV": null, "reflectance_percent": {"450 nm": 45, "550 nm": 44, "633 nm": 46, "650 nm": 46}, "permittivity_at_633_nm": {"ε1": 4.7, "ε2": 16}, "interband_ε2": {"0.5 eV": 31, "0.75 eV": 15, "1 eV": 14, "1.25 eV": 11, "1.5 eV": 11, "2 eV": 15, "3 eV": 9.1, "5 eV": 6.7}, "colour_CIELAB": {"L*": 73, "a*": 1, "b*": 0, "C*": 1}, "sunlight_absorbed_by_an_opaque_piece_percent": 56, "daylight_through_a_10_nm_film_percent": 32, "width_of_hyperbolic_range_eV": 0.0, "absorption_of_a_small_sphere_in_water_um2_per_um3": {"400 to 700 nm": 16, "700 to 1350 nm": 5.0}, "mean_interband_ε2_from_800_to_2500_nm": 15}, "structure": {"cell": {"a": 9.7, "b": 10.147, "c": 15.935}, "sites": [["Ba", "8f", 0.25, 0.25, 0.25], ["Ba", "8g", 0.2322, 0, 0], ["Cu", "8i", 0, 0, 0.3267], ["Sb", "8i", 0, 0, 0.1698], ["Sb", "16m", 0, 0.2098, 0.41]], "relaxed_in": "r²SCAN+rVV10", "starting_structure": "a calculated one from the Alexandria database"}, "ground_state": {"method": "r²SCAN+rVV10", "program": "dft", "energy_above_hull_meV_per_atom": 60, "magnetic_order": "none"}, "notes_on_the_results": {"notes": ["The free electrons' plasma energy is 2.44 eV (1.2 along a, 3.0 along b and 2.7 along c). The plasmon is given for light polarised along b, where the crystal conducts best. That polarisation's ε₁ first rises through zero at 0.82 eV, but with an ε₂ of 24 that is too damped to count as a plasmon. The lowest zero that is sharp, or has little loss, is the plasmon at 10.80 eV.", "Up to 8 eV, the mean ε₂ of the transitions between bands has a local peak of 16 at 1.9 eV. For light polarised along b, the ε₂ of the transitions between bands is already over 1 at 0.3 eV, the lowest energy that is looked at, so no onset is given. A clear window, in which it stays under 1 just above the plasmon, is looked for only where the plasmon lies under 5 eV.", "At 633 nm, by axis, ε is 9.0 + 7.9i along a, −3.6 + 22i along b and 8.8 + 18i along c. Depending on the polarisation, it reflects 33% along a, 58% along b and 47% along c, a contrast of 25 points.", "The absorption of a small sphere of it in water has no strong, clear peak between 0.5 and 5 eV, but rises to 66 μm² per μm³ by 5 eV. The sphere's plasmon needs ε₁ near −3.5 and a small ε₂.", "From 1.88 eV to 5.94 eV, ε₁ is negative for one polarisation and positive for another, and that is the widest of several such stretches. But to count as hyperbolic it has to be larger in size than ε₂ in both, and no such range is 0.05 eV wide. Within that stretch it comes nearest at 2.96 eV, where ε is 5.2 + 5.8i along a, −3.4 + 9.0i along b and −1.9 + 13i along c."]}, "run_times": {"this_property": ["r²SCAN+rVV10 single point with independent-particle optics (12 atoms, 144 k-points, 36-point k-mesh for the optics, 210 bands, k·p interpolation between the k-points): 34 s on 16 vCPUs (AMD EPYC)."]}}